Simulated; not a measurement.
{"formula": "Sr7Hf(BO3)6", "space_group": "R-3", "property": "point defect", "of": {"defect": "Ni on Hf's site"}, "method": {"name": "HSE06 supercell at one k-point, with the atoms held where r²SCAN left them after a search in PBEsol, and corrected for its size", "program": "VASP 6.6.1, with our DFT code for the band gap and the permittivities, and pydefect 0.10.1 for the correction", "known_error": "Twelve levels of V to Ni in five semiconductors, none an oxide or halide, lay 0.2 eV too near the valence band on average and up to 0.75."}, "notes": ["Charges from 0 to −4 were calculated, in a supercell of 64 atoms whose images lie 9.6 Å apart. There, at one mean-value k-point, away from Γ, VASP relaxed 25 defect structures with PBEsol, and then, with r²SCAN, the best at each charge that the defect held. A relaxation stops, often at its first step in the second functional, once it is predicted to gain under 4 meV more in the first or 8 meV in the second, and that gain is counted. One that runs out of steps may have up to 50 meV left. The size correction (after Kumagai and Oba) uses a static permittivity of 10.5 to 11.1 by axis.", "Only the nearest neighbours are listed, so longer bonds may be left out.", "The remaining notes are on the crystal's structure and ground state.", "The gap in r²SCAN is typically 20 to 30% too narrow, by our tests."], "caution": "Some of these results are doubtful; see the notes after them.", "values": {"host_band_gap_eV": 6.12, "stable_charges": [0, -1, -2, -3], "further_charges_may_be_stable": true, "transition_levels": [{"charges": "0/-1", "above_valence_band_eV": 1.13, "below_conduction_band_eV": 5.0}, {"charges": "-1/-2", "above_valence_band_eV": 1.58, "below_conduction_band_eV": 4.55}, {"charges": "-2/-3", "above_valence_band_eV": 5.45, "below_conduction_band_eV": 0.67}]}, "structure": {"cell": {"a": 12.497, "c": 9.413}, "sites": [["Sr", "3a", 0, 0, 0], ["Sr", "18f", 0.0406, 0.4628, 0.316], ["Hf", "3b", 0, 0, 0.5], ["B", "18f", 0.0553, 0.1988, 0.2429], ["O", "18f", 0.0067, 0.7428, 0.7992], ["O", "18f", 0.0399, 0.1561, 0.3844], ["O", "18f", 0.0475, 0.8669, 0.1581]], "relaxed_in": "r²SCAN", "starting_structure": "a calculated one from the Materials Cloud three-dimensional crystals database, as copied in the data set Massive Atomic Diversity"}, "ground_state": {"method": "r²SCAN", "program": "our DFT code", "energy_above_hull_meV_per_atom": 0, "magnetic_order": "none"}, "notes_on_the_results": {"notes": ["VASP then ran HSE06 on five of the defect's structures and on the perfect cell, with the atoms held. Those are the states that were stable in r²SCAN or might become so, with any other spin that lay lowest in PBEsol but that neither of the two could hold, and the hybrid hasn't tested any other charge. The valence-band top is the perfect cell's highest level, moved by r²SCAN's step from its k-point to the true top, and the gap of 6.1 eV is HSE06's by our DFT code. These values leave out spin–orbit coupling, which hardly changes the ground state's gap.", "As the Fermi level rises through the gap, the defect's charge goes from 0 to −1, then −2, then −3. (0/−1) lies 1.13 eV above the valence-band top and 5.00 eV below the conduction-band bottom. (−1/−2) lies 1.58 eV above the valence-band top and 4.55 eV below the conduction-band bottom. (−2/−3) lies 5.45 eV above the valence-band top and 0.67 eV below the conduction-band bottom. No positive state was found to be stable in the gap.", "Counting from the valence-band top, the study from r²SCAN's energies, in the same gap, has (0/−1) at 1.83 eV; (−1/−2) at 2.19 eV; (−2/−3) at 5.50 eV; (−3/−4) at 6.07 eV.", "At a charge of −2, with two unpaired electrons and 88% of the atoms' spin on one Ni, it has 6 O at 2.12 Å, where Hf had 6 O at 2.07 Å. At a charge of −3, with one unpaired electron and 93% of the atoms' spin on one Ni, it has 4 O at 2.11 Å, where Hf had 6 O at 2.07 Å (of which 2 O are now 2.95 Å away), and 2 O atoms have moved 1.0 Å away from the defect's site. At a charge of −1, with one unpaired electron and 72% of the atoms' spin on one Ni, it has 6 O at 1.96 to 2.16 Å, where Hf had 6 O at 2.07 Å. At a charge of 0, it has 6 O at 1.94 Å, where Hf had 6 O at 2.07 Å.", "Where Ni has a partly filled d or f shell, its levels are less sure, since its structures and spins come from semilocal functionals, and a hybrid too can misplace such a shell. No run was made at a positive charge, since the search stops where PBEsol shows no level of the defect's own for more holes, so such a state isn't ruled out.", "In the study in r²SCAN, the last electron at a charge of −3 is bound hardly more deeply, if at all, than one that traps itself in the perfect crystal, which gains 0.88 eV with its self-interaction avoided. So it may belong or pass to the host, and that charge may not be stable. HSE06 often makes so wide a gap too narrow, by a few tenths of an eV or, in the widest, by over 2 eV, so levels may lie further from one edge or both than is given, and one just inside the true gap may be missed."]}, "run_times": {"this_property": ["Our DFT code, HSE06 single point with band energies (32 atoms, 3×3×3 k-mesh, bands at 1 k-point): 1.9 min on 16 vCPUs (AMD EPYC).", "Our DFT code, r²SCAN single point with band energies (32 atoms, 54 k-points, bands at 4 k-points): 10 s on 16 vCPUs (AMD EPYC).", "Our DFT code, r²SCAN DFPT Γ-point phonons, permittivity and Born charges with their ground state (32 atoms, 3×3×3 k-mesh, further k-points of its own for the field's response): 76 s on 16 vCPUs (AMD EPYC).", "pydefect, finite-size charge corrections, 30 runs: 2 to 3 s each on 4 vCPUs (AMD EPYC), summing to 75 s.", "Its runs, timed or not, include those on the perfect crystal, and the semilocal search for the defect's structures."]}}